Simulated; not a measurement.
{"material": "amorphous Zr₅₇Ta₂₇Al₁₆ oxide", "nominal_atomic_percent": {"Al": 5.24, "O": 67.27, "Ta": 8.84, "Zr": 18.66}, "how_its_cells_were_made": "The learned potential PET-MAD-S 1.6 cooled 6 melts of about 100 atoms (starting temperature 4000 to 4300 K) at 89 to 96 K/ps, with its pressure corrected to DFT's, to 45% of their starting temperature, and then to 300 K in a few ps. VASP, in r²SCAN+rVV10 without spin, then relaxed each glass's atoms and volume at 0 K. Springs kept the hot anions from pairing. So fast a quench leaves more disorder than a real glass has, and the composition may really crystallise or unmix.", "cell": "Number 3 of 6. One cell's values scatter about the glass's.", "atoms_in_the_cell": {"Al": 5, "O": 66, "Ta": 9, "Zr": 18}, "structure": {"method": "A learned potential's quench, last relaxed in r²SCAN+rVV10 by our DFT code.", "cubic_cell_side_angstrom": 10.431, "positions_angstrom": {"Al": [[9.77, 5.7, 4.86], [10.01, 5.86, 1.59], [5.67, 2.63, 1.12], [4.62, 0.99, 2.85], [7.72, 5.62, 8.1]], "O": [[3.82, 4.44, 4.8], [9.06, 9.23, 9.91], [3.91, 2.23, 1.82], [2.8, 2.53, 6.42], [6.16, 5.88, 9.09], [9.05, 2.42, 2.63], [3.67, 7.73, 8.6], [8.76, 5.77, 9.74], [6.13, 7.19, 1.51], [2.88, 4.83, 1.76], [9.27, 5.27, 6.73], [2.92, 0.94, 8.38], [9.32, 9.2, 3.5], [1.68, 0.88, 0.53], [4.2, 6.31, 3.33], [8.44, 4.66, 1.67], [5.7, 1.49, 6.42], [4.46, 9.63, 3.05], [7.12, 9.44, 1.9], [5.03, 3.82, 7.35], [1.56, 0.78, 3.05], [2.26, 3.02, 10.04], [3.45, 9.48, 6.22], [3.88, 1.57, 4.39], [1.27, 9.18, 9.04], [2.1, 7.91, 3.87], [0.29, 4.24, 0.96], [3.72, 5.58, 10.1], [0.14, 5.88, 3.25], [8.22, 1.64, 4.97], [7.87, 3.84, 8.19], [1.09, 8.95, 1.06], [8.87, 7.24, 1.54], [9.9, 0.31, 1.71], [9.91, 1.96, 10.36], [6.61, 5.9, 6.49], [0.28, 4.13, 8.83], [0.23, 0.81, 8.33], [5.4, 0.71, 8.9], [0.89, 10.39, 5.31], [3.63, 9.6, 10.26], [4.16, 6.64, 6.04], [8.03, 1.55, 7.54], [1.41, 6.59, 9.1], [1.38, 3.31, 3.51], [8.7, 7.13, 4.82], [3.73, 7.64, 1.13], [6.07, 8.7, 9.83], [0.51, 7.63, 6.81], [1.23, 6.49, 0.92], [8.84, 4.18, 4.54], [5.78, 4.32, 1.8], [8.77, 9.55, 6.62], [2.54, 4.7, 8.05], [1.09, 5.37, 5.42], [6.13, 9.33, 6.92], [7.16, 9.83, 4.5], [6.48, 1.99, 2.76], [8.03, 7.41, 8.07], [6.98, 5.68, 3.54], [5.33, 0.57, 1.06], [4.83, 2.96, 9.97], [0.3, 2.62, 6.33], [5.99, 7.63, 4.6], [6.19, 3.72, 4.8], [7.2, 2.65, 0.06]], "Ta": [[7.31, 0.39, 6.18], [5.51, 5.64, 4.86], [0.07, 10.42, 10.19], [1.83, 4.87, 10.17], [2.21, 7.96, 10.24], [7.59, 3.76, 3.11], [4.58, 5.78, 1.45], [5.22, 9.05, 1.03], [4.56, 2.85, 5.71]], "Zr": [[4.44, 5.84, 8.07], [7.47, 7.88, 6.25], [0.62, 2.21, 1.77], [0.8, 9.34, 3.08], [4.33, 9.63, 8.06], [8.9, 3.72, 10.18], [3.6, 1.31, 10.34], [7.83, 7.64, 10.16], [1.71, 1.79, 4.82], [7.64, 7.78, 3.1], [1.57, 2.43, 8.12], [6.19, 2.48, 8.59], [8.85, 3.14, 6.38], [3.9, 8.37, 4.69], [0.78, 5.73, 7.37], [0.34, 9.53, 7.03], [2.15, 5.36, 3.65], [8.21, 0.5, 2.97]]}}, "density": {"method": "The volume that VASP's r²SCAN+rVV10 gave after the learned potential's quench.", "known_error": "It was 4% from the measured density (root mean square) in 45 oxide glasses and dense films.", "g_per_cm3": 6.53}, "thermal_conductivity": {"method": "Calculated by the harmonic theory of Allen and Feldman, in r²SCAN+rVV10 without spin, by our plane-wave PAW DFT code. That relaxed the cell's atoms again at its volume, to 0.003 eV/Å, and found its force constants by perturbation theory, at 500 eV and Γ. They were interpolated to 4×4×4 wavevectors, with the long-ranged forces of the Born charges. A mode's diffusivity sums its couplings to the others by the heat flux, and we gave that sum's delta function a Gaussian's standard deviation of 1.2 meV, which is four spacings of the lower half of the modes. The modes have Bose–Einstein statistics, and the structure is frozen at every temperature. Anharmonicity, the long free paths of sound waves, any electrons' heat and a film's interfaces are left out.", "known_error": "It usually reads low, and it failed its check on films. For about 55 bulk oxide glasses at room temperature, it gave a median 0.8 of the measured value, and 0.65 to 1.1 for eight in ten. About a quarter of those were measured as diffusivities, which we multiplied by our own heat capacities. For 19 oxide and nitride films the median was 0.8 too, but that range was 0.5 to 1.6, and it predicted the changes between one laboratory's films no better than assuming none. In–Zn and In–Ga–Zn oxides read 0.45 to 0.75, and no oxide of Hf or Zr could be checked. Other temperatures are nearly unchecked, and the cold values can be much lower still, as Si₃N₄'s was at 100 K.", "at_300_k_w_per_m_k": 1.03, "along_x_y_and_z_at_300_k_w_per_m_k": [0.917, 1.14, 1.03], "by_temperature_w_per_m_k": {"100 K": 0.456, "150 K": 0.667, "200 K": 0.828, "250 K": 0.945, "300 K": 1.03, "400 K": 1.14, "500 K": 1.19, "600 K": 1.23}}, "dielectric_response": {"method": "Perturbation theory in r²SCAN+rVV10 by our DFT code, on a shifted 2×2×2 mesh, with the ions' part from the harmonic modes at Γ. One soft mode can dominate that part in a cell.", "known_error": "These weren't themselves checked against measurements. In 356 oxide cells both constants were a median 2% above those of a method in VASP, whose static constant erred by about 25% against measured oxides. That one was 1.6 to 1.8 times too high for five of nine films with much La or Zr, and only 0.4 to 0.6 of the four highest measured constants, those of Nb₂O₅, SrTa₂O₆, LaLuO₃ and a bismuth borate.", "electronic_dielectric_constant": 4.78, "static_dielectric_constant": 24.4, "mean_born_charges_e": {"Al": 3.23, "O": -2.53, "Ta": 6.15, "Zr": 5.29}}, "run_times": ["r²SCAN+rVV10 relaxation, perturbation theory with a field and Allen–Feldman sums in our DFT code (98 atoms): 485 s on 16 vCPUs (AMD EPYC)."]}